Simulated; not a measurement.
{"step": "TiCl4* → TiCl3* + Cl*", "covered_by": "Ti*, 25 in the cell, or 17.9 a nm²", "face": "Al₃Ti(110)", "about": "Part of a network of reactions for the thermal atomic layer deposition of Al3Ti on itself. The slab was cut from the crystal at rev-vdW-DF2's lattice (a = 3.833, c = 8.610 Å), and is 8.1 Å thick, with its lowest 57% of atoms held and Al outermost. In rev-vdW-DF2 it had the lowest surface energy of 23 endings of 9 low-index faces that aren't polar, each in its smallest cell, at chemical potentials midway between those of the film's equilibria with its two neighbouring solids. In rev-vdW-DF2's tests of this slab with Cl, CO and an adatom, a finer k-mesh than the energies' moved an energy of adsorption by up to 0.03 eV (1.9%), a wider cell (where the site was the same) by 0.007 eV (0.5%), and more held layers by 0.07 eV (4.5%), where the percentages are of those energies' mean size.", "method": "Plane-wave PAW DFT in our DFT code. rev-vdW-DF2 made the structures and vibrations, from starts that learned potentials proposed, and r²SCAN+rVV10, optB88-vdW and RPBE are single points on those structures. optB88-vdW is close kin to rev-vdW-DF2, so their agreement shows little. RPBE has no dispersion, so it binds large fragments too weakly, to the slab and to each other. A star marks what is adsorbed. Energies are electronic, with no zero-point energy unless they say so. PET-MAD ran with D3 dispersion. The slab is Al66Ti18, with its lowest 48 atoms held, in a cell of 1.40 nm² by 27.5 Å, with a dipole correction. Its k-mesh is 2×2 shifted for structures and 3×3 shifted for energies, which are extrapolated from a Gaussian smearing of 0.2 eV. Each energy had a search for lower electronic states. rev-vdW-DF2's also tested for a magnet, and the other methods have spin only where it found one. But r²SCAN+rVV10, which favours magnets, was tried with spin on this layer in any case. In a bond or a structure the slab's atoms are marked (s) and the layer's (l), and z is from the slab's highest atom under the layer alone. Atoms count as bonded within 1.22 times the sum of their covalent radii plus 0.1 Å, and hollows of different stacking aren't told apart. Wavenumbers are with the slab held still, so by the reduced mass the stretch of a bond to one of its atoms is too low, by up to about half where that atom is much the lighter. The layer is held still too, so the stretch of a heavy atom's bond to one of its light atoms can be several times too low. The layer serves as the surface. Its atoms stay near their places in the lowest arrangement found in which all touch the slab, and none of the slab's moves by over about 1.8 Å. Each energy is taken against that layer alone. Whatever the equation names is added to the whole layer. Whether such a layer would form, or last at a process's temperature, isn't tested here. Each reactant and product is at its lowest found, in a cell of its own with the whole layer.", "the_layer_alone_in_rev-vdW-DF2": {"copies_by_their_bonds": {"Ti to 1 Al": 11, "Ti to 4 Al and 1 Ti": 6, "Ti to 5 Al": 6, "Ti to 2 Al": 2}, "contacts_of_bonding_length_between_copies": {"Ti–Ti": 77}, "it_rebuilds_the_face": "It moves atoms of the slab by up to about 1.1 Å."}, "search": "The learned potential PET-MAD began 18 scans and 40 guesses with the bonds half made, and refined the lowest. DFT tried 2 of its lowest paths, and a lower one may exist. Moves between sites are taken to be faster than the step.", "known_errors": ["Against 15 barriers of small molecules on Ru, Rh, Ir and NiAl, derived from measurements (three are those of functionals that match molecular beams, one of them RPBE), the mean absolute error was 0.41 eV (46% of the mean size) in rev-vdW-DF2, 0.50 (55%) in r²SCAN+rVV10, 0.35 (39%) in optB88-vdW and 0.16 (18%) in RPBE. On average rev-vdW-DF2 put the 7 from the gas 0.56 eV (77%) too low, the 5 splittings on the surface 0.29 eV (31%) too low and the 3 recombinations 0.28 eV (22%) too high. In rev-vdW-DF2, 29 differences between them of over 0.2 eV (0.87 on average) were 58% off, and 86% had the right sign. So rev-vdW-DF2 missed our pass mark (0.2 eV and 25%, with differences under 50% off and 85% right in sign). RPBE met it. Trends between faces are barely tested. No measured case had a halogen, a precursor or a large ligand, or was on Mo or a silicide.", "In all 26 whole reactions that were checked against tabulated enthalpies (of metal halides, carbonyls and RuO₄), all four methods put the way from the gaseous precursor to the film too far uphill, by a mean 1.6 to 1.9 eV a molecule (47% to 57% of the mean size). Their spread doesn't show this error, and how it's shared among the steps is unknown.", "That check is of clean faces. Among spectators only two values were checked, water's binding among O on Ru and CO's barrier to burning among O on Rh (with 0.44 of a layer, against the measured 0.5), and the mean absolute error was 0.18 eV (20% of the mean size) in rev-vdW-DF2, 0.33 (37%) in r²SCAN+rVV10, 0.18 (21%) in optB88-vdW and 0.27 (30%) in RPBE. These are too few for a pass.", "A lower arrangement may exist. A fragment that is no step's reactant has seldom had such a start.", "Of 161 random states and tops on covered faces, a search twice as long from another seed found one lower by over 0.1 eV for 29 (18%), by 1.12 eV at most, and only a higher one for 25. It found one for 1 of the 2 that had none.", "In 14 random cases with no spin in the narrower cells, VASP's r²SCAN+rVV10 gave the saddles' heights over their two ends within 0.008 eV of this program's on average (1.0% of their mean size), and 0.04 eV at worst."], "outcome": "The top is a saddle that was converged on DFT's forces, with a negative curvature along its mode. DFT relaxations from its two sides gave the structures before and after it. Those could stop at 0.05 eV/Å, so either may be a shelf and no true minimum.", "top_above_the_reactants_eV": {"covered": {"rev-vdW-DF2": 0.02, "r²SCAN+rVV10": 0.05, "optB88-vdW": 0.02, "RPBE": 0.01, "range": "0.04 eV, of values near zero (0.03 eV without RPBE)"}, "clean": {"rev-vdW-DF2": 0.56, "r²SCAN+rVV10": 0.51, "optB88-vdW": 0.54, "RPBE": 0.4}}, "top_above_the_free_molecule_eV": {"covered": {"rev-vdW-DF2": -6.62, "r²SCAN+rVV10": -7.11, "optB88-vdW": -6.65, "RPBE": -5.04, "range": "2.07 eV, 33% of their mean size (0.49 eV without RPBE)", "signs": "agree"}, "clean": {"rev-vdW-DF2": -1.78, "r²SCAN+rVV10": -1.96, "optB88-vdW": -1.83, "RPBE": -0.67}}, "rise_of_the_top_from_the_clean_face_eV": {"rev-vdW-DF2": -4.84, "r²SCAN+rVV10": -5.16, "optB88-vdW": -4.82, "RPBE": -4.38, "range": "0.78 eV, 16% of their mean size (0.34 eV without RPBE)", "signs": "agree"}, "rates": {"about": "By transition-state theory, at kT/h over the highest in free energy of the top and the two sides, with no tunnelling, diffusion or count of equivalent paths. Where two fragments meet, a constant is per site, and is to be multiplied by both coverages. The adsorbate's atoms vibrate harmonically on a rigid slab, with imaginary modes and those under 50 cm⁻¹ raised to that, which understates the entropy of what is loosely bound. They leave out the layer's own vibrations and the entropy of its arrangements. The products apart have no energy here, so no rise to them is counted.", "°C": [200, 300, 400], "forward": {"rev-vdW-DF2_zero_point_change_to_the_top_eV": -0.01, "rev-vdW-DF2_prefactor_over_the_top_at_300_°C_per_s": "2.8e+12", "log10_rate_constant_per_s": {"rev-vdW-DF2": [12.2, 12.3, 12.3], "r²SCAN+rVV10": [12.0, 12.1, 12.1], "optB88-vdW": [12.3, 12.3, 12.3], "RPBE": [12.4, 12.5, 12.5], "range": [0.4, 0.4, 0.4], "range_without_RPBE": [0.3, 0.2, 0.2]}}, "from_the_gas": {"about": "Of an ideal gas that is trapped at every collision, and then either leaves or takes this step, on 15 sites a nm².", "collisions_per_site_and_s_at_10_Pa": [5900.0, 5300.0, 4900.0], "log10_chance_per_collision": {"rev-vdW-DF2": [0.0, 0.0, 0.0], "r²SCAN+rVV10": [0.0, 0.0, 0.0], "optB88-vdW": [0.0, 0.0, 0.0], "RPBE": [0.0, 0.0, 0.0], "range": [0.0, 0.0, 0.0], "range_without_RPBE": [0.0, 0.0, 0.0]}}}, "in_rev-vdW-DF2": {"apart": {"TiCl4*": "Ti to 7 Ti; Cl to 2 Ti (×4)"}, "along_the_path": {"before": {"eV_against_the_top_on_the_structures_mesh": -0.02, "parting_Ti1–Cl5_Å": 2.66, "bonded": "Ti to 7 Ti; Cl to 2 Ti (×4)"}, "top": {"eV_against_the_top_on_the_structures_mesh": 0.0, "parting_Ti1–Cl5_Å": 3.02, "bonded": "Ti to 7 Ti; Cl to 2 Ti (×4)"}, "after": {"eV_against_the_top_on_the_structures_mesh": -0.23, "parting_Ti1–Cl5_Å": 3.95, "bonded": "Ti to 7 Ti; Cl to 2 Ti (×3); Cl to 3 Ti"}}, "at_the_top": {"bonds_to_the_slab_Å": {"Ti1–Ti(l)": [2.65, 2.73, 2.75, 2.8, 3.29, 3.34, 3.35], "Cl2–Ti(l)": [2.38, 2.7], "Cl3–Ti(l)": [2.39, 2.61], "Cl4–Ti(l)": [2.4, 2.64], "Cl5–Ti(l)": [2.39, 2.63]}, "own_bonds_Å": {"Ti1–Cl2": 2.58, "Ti1–Cl3": 2.66, "Ti1–Cl4": 2.59}, "bader_charge_e": -2.21, "bader_charges_e": {"Ti1": 0.7, "Cl2": -0.72, "Cl3": -0.72, "Cl4": -0.73, "Cl5": -0.74}, "work_function_eV": {"the_layer_alone": 3.64, "with_it": 4.13}, "moment_of_the_cell_μB": 0.45, "wavenumbers_cm-1": "59i 74 86 95 105 124 148 153 160 186 206 232 243 250 258", "structure_Å": "Ti1 0.00 0.00 2.90; Cl2 -1.66 1.59 4.07; Cl3 1.49 1.88 4.03; Cl4 1.54 -1.73 4.06; Cl5 -1.68 -2.26 4.00; Ti(l) 0.06 -2.60 2.05; Ti(l) -2.63 1.70 1.89; Ti(l) -0.10 2.52 2.06; Ti(l) 1.29 -0.02 0.46; Ti(l) 2.67 -1.79 1.93; Ti(l) 2.54 1.92 1.88; Ti(l) -1.29 -0.12 0.42; Ti(l) -2.62 -1.98 1.82"}}, "doubts": ["Some of these results are doubtful; see the notes after them."], "notes_on_the_results": {"doubts": ["TiCl4* moves an atom of the slab or the layer by 0.8 Å, so it doesn't simply lie on the face as that was cut.", "TiCl4* had the program's warning on its electronic state: unconfirmed state.", "On PET-MAD 97 of 112 starts of TiCl4* broke up, so it may split as it lands. Its state is only the lowest that stayed whole.", "The top moves an atom of the slab or the layer by 0.8 Å, so it doesn't simply lie on the face as that was cut.", "The layer alone had the program's warning on its electronic state: changed order.", "The clean face's top has a moment in r²SCAN+rVV10 that differs from rev-vdW-DF2's by over 2 μB, so that energy may include the slab's own magnetism."]}, "run_times": ["a search for a fragment's layers with the learned potential PET-MAD (114 atoms): 2,484 s on 16 vCPUs (AMD EPYC).", "anneals by molecular dynamics, and relaxations with a learned potential, and not DFT (109 atoms): 107 s on one shared H100.", "relaxations with a learned potential, and not DFT (109 atoms): 1 s on one shared H100.", "rev-vdW-DF2 relaxation of a slab in our DFT code, 3 runs (109 atoms): 281 to 333 s each on 16 vCPUs (AMD EPYC, Intel Xeon).", "rev-vdW-DF2 single point on a slab in our DFT code, with a search for lower electronic states, 3 runs (109 atoms): 36 to 718 s each on 16 vCPUs (AMD EPYC, Intel Xeon).", "a search for a fragment's poses with the learned potential PET-MAD (114 atoms): 1,322 s on 16 vCPUs (Intel Xeon).", "a search for a step's saddles with the learned potential PET-MAD, 2 runs (114 atoms): 805 to 1,199 s each on 16 vCPUs (AMD EPYC).", "rev-vdW-DF2 search for a saddle and its ends in our DFT code, with the learned potential PET-MAD choosing the steps (114 atoms): 4,209 s on 16 vCPUs (Intel Xeon).", "r²SCAN+rVV10 single point on a slab in our DFT code, with a search for lower electronic states (109 atoms): 441 s on 16 vCPUs (Intel Xeon).", "optB88-vdW single point on a slab in our DFT code, with a search for lower electronic states (109 atoms): 60 s on 16 vCPUs (AMD EPYC).", "RPBE single point on a slab in our DFT code, with a search for lower electronic states (109 atoms): 184 s on 16 vCPUs (Intel Xeon).", "r²SCAN+rVV10 single point on a slab in our DFT code, with a search for lower electronic states, 2 runs (109 to 114 atoms): 1,965 to 2,015 s each on 32 vCPUs (AMD EPYC).", "rev-vdW-DF2 single point on a slab in our DFT code, with a search for lower electronic states (114 atoms): 377 s on 32 vCPUs (Intel Xeon).", "optB88-vdW single point on a slab in our DFT code, with a search for lower electronic states (114 atoms): 219 s on 32 vCPUs (AMD EPYC).", "RPBE single point on a slab in our DFT code, with a search for lower electronic states (114 atoms): 411 s on 32 vCPUs (AMD EPYC).", "rev-vdW-DF2 force constants of an adsorbate by finite differences in our DFT code (114 atoms): 1,499 s on 16 vCPUs (AMD EPYC)."]}